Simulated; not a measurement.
{"fragment": "H", "formula": "H", "covered_by": "Cl*, 8 in the cell, or 5.2 a nm²", "face": "TaSi₂(10-12)", "about": "Part of a network of reactions for the thermal atomic layer deposition of TaSi2 on itself. The slab was cut from the crystal at rev-vdW-DF2's lattice (a = 4.800, c = 6.586 Å), and is 7.6 Å thick, with its lowest 52% of atoms held and Si outermost. In rev-vdW-DF2 it had the lowest surface energy of 24 endings of 6 low-index faces that aren't polar, each in its smallest cell, at chemical potentials midway between those of the film's equilibria with its two neighbouring solids. In rev-vdW-DF2's tests of this slab with Cl, CO and an adatom, a finer k-mesh than the energies' moved an energy of adsorption by up to 0.009 eV (0.6%), a wider cell (where the site was the same) by 0.01 eV (0.7%), and more held layers by 0.06 eV (3.8%), where the percentages are of those energies' mean size.", "method": "Plane-wave PAW DFT in our DFT code. rev-vdW-DF2 made the structures and vibrations, from starts that learned potentials proposed, and r²SCAN+rVV10, optB88-vdW and RPBE are single points on those structures. optB88-vdW is close kin to rev-vdW-DF2, so their agreement shows little. RPBE has no dispersion, so it binds large fragments too weakly, to the slab and to each other. A star marks what is adsorbed. Energies are electronic, with no zero-point energy unless they say so. PET-MAD ran with D3 dispersion. The slab is Ta27Si60, with its lowest 45 atoms held, in a cell of 1.53 nm² by 22.5 Å, with a dipole correction. Its k-mesh is 2×2 shifted for structures and 3×3 shifted for energies, which are extrapolated from a Gaussian smearing of 0.2 eV. Each energy had a search for lower electronic states. rev-vdW-DF2's also tested for a magnet, and the other methods have spin only where it found one. In a bond or a structure the slab's atoms are marked (s) and the layer's (l), and z is from the slab's highest atom under the layer alone. Atoms count as bonded within 1.22 times the sum of their covalent radii plus 0.1 Å, and hollows of different stacking aren't told apart. Wavenumbers are with the slab held still, so by the reduced mass the stretch of a bond to one of its atoms is too low, by up to about half where that atom is much the lighter. The layer is held still too, so the stretch of a heavy atom's bond to one of its light atoms can be several times too low. The layer's copies are spectators, and whatever the equation names is added to them. Every structure has that same count, which stay whole on the slab but are arranged anew, and its energy is taken against the layer alone, as its own search arranged it, which needn't be the lowest way. What is added can squeeze the spectators into the rest of a small cell, which can cost more than on a wide face at this coverage. Only a metal atom that is added, bare or in a complex, may bond to spectators, and not if one of its ligands is their like. Any other bond to one counts as another species, and so as another step. Whether such a layer would form, or last at a process's temperature, isn't tested here.", "the_layer_alone_in_rev-vdW-DF2": {"copies_by_their_bonds": {"Cl to 1 Si and 1 Ta": 6, "Cl to 1 Si": 2}}, "known_errors": ["Against 9 binding energies of H, O and small molecules on Ru, Rh and Ir, derived from measurements, the mean absolute error was 0.33 eV (29% of the mean size) in rev-vdW-DF2, 0.49 (43%) in r²SCAN+rVV10, 0.33 (29%) in optB88-vdW and 0.29 (25%) in RPBE. In rev-vdW-DF2, all of them were too strong. RPBE's error is mostly that of NH₃ and two alkanes, which it binds too weakly or not at all. In rev-vdW-DF2, 7 differences between them of over 0.2 eV (0.61 on average) were 25% off, and 100% had the right sign. So rev-vdW-DF2 missed our pass mark (0.2 eV and 25%, with differences under 50% off and 85% right in sign). Trends between faces are barely tested. No measured case had a halogen, a precursor or a large ligand, or was on Mo or a compound.", "That check is of clean faces. Among spectators only two values were checked, water's binding among O on Ru and CO's barrier to burning among O on Rh (with 0.44 of a layer, against the measured 0.5), and the mean absolute error was 0.18 eV (20% of the mean size) in rev-vdW-DF2, 0.33 (37%) in r²SCAN+rVV10, 0.18 (21%) in optB88-vdW and 0.27 (30%) in RPBE. These are too few for a pass.", "A lower arrangement may exist. A fragment that is no step's reactant has seldom had such a start.", "Of 161 random states and tops on covered faces, a search twice as long from another seed found one lower by over 0.1 eV for 29 (18%), by 1.12 eV at most, and only a higher one for 25. It found one for 1 of the 2 that had none.", "In 14 random cases with no spin in the narrower cells, VASP's r²SCAN+rVV10 gave the saddles' heights over their two ends within 0.008 eV of this program's on average (1.0% of their mean size), and 0.04 eV at worst."], "search": "The learned potential PET-MAD relaxed 62 starts, and then 32 changes to the lowest. Some were set aside, as it bonded to a spectator (3 starts). Another learned potential relaxed the lowest again. DFT relaxed 5 of the proposed structures.", "reaction": "0.5 H2(g) → H*", "its_energy_eV": {"covered": {"rev-vdW-DF2": -0.24, "r²SCAN+rVV10": -0.29, "optB88-vdW": -0.27, "RPBE": -0.2, "range": "0.09 eV, 36% of their mean size (0.05 eV without RPBE)", "signs": "agree"}, "clean": {"rev-vdW-DF2": -0.36, "r²SCAN+rVV10": -0.46, "optB88-vdW": -0.33, "RPBE": -0.22}}, "rise_from_the_clean_face_eV": {"rev-vdW-DF2": 0.12, "r²SCAN+rVV10": 0.17, "optB88-vdW": 0.06, "RPBE": 0.01, "range": "0.16 eV, of values near zero (0.11 eV without RPBE)", "signs": "too near zero to tell"}, "in_rev-vdW-DF2": {"bonded": "H to 1 Si", "bonded_on_the_clean_face": "H to 1 Si and 1 Ta", "bonds_to_the_slab_Å": {"H1–Si(s)": [1.51]}, "bader_charge_e": -0.61, "work_function_eV": {"the_layer_alone": 4.99, "with_it": 5.06}, "wavenumbers_cm-1": "489 548 1984", "to_the_nearest_spectators_Å": ["H1–Cl(l) 3.66", "H1–Cl(l) 4.47", "H1–Cl(l) 4.60"], "structure_Å": "H1 0.00 0.00 1.47; Si(s) -0.24 0.32 0.02; Cl(l) -3.31 1.56 1.42; Cl(l) 4.37 -0.87 1.03; Cl(l) 1.15 -4.43 1.03"}, "run_times": ["a search for a fragment's layers with the learned potential PET-MAD (108 atoms): 3,490 s on 16 vCPUs (AMD EPYC).", "anneals by molecular dynamics, and relaxations with a learned potential, and not DFT (95 atoms): 142 s on one shared H100.", "relaxations with a learned potential, and not DFT, 2 runs (95 to 96 atoms): 2 s each on one shared H100.", "rev-vdW-DF2 relaxation of a slab in our DFT code, 10 runs (95 to 96 atoms): 84 to 304 s each on 16 vCPUs (AMD EPYC, Intel Xeon).", "rev-vdW-DF2 single point on a slab in our DFT code, with a search for lower electronic states, 5 runs (95 to 96 atoms): 38 to 993 s each on 16 vCPUs (AMD EPYC, Intel Xeon).", "a search for a fragment's poses with the learned potential PET-MAD (88 atoms): 62 s on 16 vCPUs (AMD EPYC).", "a search for a fragment's poses among spectators with the learned potential PET-MAD (96 atoms): 206 s on 16 vCPUs (AMD EPYC).", "r²SCAN+rVV10 single point on a slab in our DFT code, with a search for lower electronic states, 2 runs (95 to 96 atoms): 179 to 261 s each on 16 vCPUs (AMD EPYC, Intel Xeon).", "optB88-vdW single point on a slab in our DFT code, with a search for lower electronic states, 2 runs (95 to 96 atoms): 66 to 158 s each on 16 vCPUs (AMD EPYC, Intel Xeon).", "RPBE single point on a slab in our DFT code, with a search for lower electronic states, 2 runs (95 to 96 atoms): 56 to 201 s each on 16 vCPUs (AMD EPYC, Intel Xeon).", "rev-vdW-DF2 force constants of an adsorbate by finite differences in our DFT code (96 atoms): 101 s on 16 vCPUs (AMD EPYC)."]}